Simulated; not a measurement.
{"material": "amorphous Si₄₂Al₂₃Mg₂₃Sr₁₂ oxynitride with 44% N", "nominal_atomic_percent": {"Al": 10.19, "Mg": 10.19, "N": 24.52, "O": 31.2, "Si": 18.6, "Sr": 5.31}, "how_its_cells_were_made": "The learned potential PET-MAD-S 1.6 cooled 6 melts of about 98 atoms (starting temperature 3700 to 4300 K) at 82 to 94 K/ps, with its pressure corrected to DFT's, to 45% of their starting temperature, and then to 300 K in a few ps. VASP, in r²SCAN+rVV10 without spin, then relaxed each glass's atoms and volume at 0 K. Springs kept the hot anions from pairing. So fast a quench leaves more disorder than a real glass has, and the composition may really crystallise or unmix.", "cell": "Number 6 of 6. One cell's values scatter about the glass's.", "atoms_in_the_cell": {"Al": 10, "Mg": 10, "N": 24, "O": 30, "Si": 18, "Sr": 5}, "structure": {"method": "A learned potential's quench, last relaxed in r²SCAN+rVV10 by our DFT code.", "cubic_cell_side_angstrom": 10.632, "positions_angstrom": {"Al": [[7.85, 3.81, 0.79], [1.6, 8.6, 3.43], [3.46, 2.08, 7.55], [4.4, 8.13, 8.57], [7.39, 0.97, 0.25], [10.04, 10.49, 10.1], [4.5, 7.63, 2.85], [1.16, 4.03, 6.56], [7.02, 10.12, 8.41], [8.57, 1.42, 7.93]], "Mg": [[10.53, 7.57, 0.79], [2.05, 9.7, 8.03], [1.73, 7.26, 6.64], [3.53, 4.56, 2.26], [6.16, 2.75, 7.04], [3.11, 9.9, 1.66], [4.09, 4.91, 7.3], [4.13, 1.81, 1.85], [10.55, 9.92, 5.67], [9.9, 7.0, 4.31]], "N": [[6.33, 7.56, 3.1], [1.71, 2.65, 7.59], [0.46, 10.01, 3.61], [3.84, 0.38, 8.09], [9.83, 4.88, 3.74], [5.52, 9.43, 9.49], [0.32, 8.43, 7.37], [1.24, 5.95, 0.27], [3.11, 0.64, 0.13], [2.44, 5.34, 6.2], [4.56, 3.3, 8.48], [9.16, 7.1, 2.21], [8.41, 2.13, 1.18], [0.89, 2.88, 0.11], [5.62, 1.39, 10.39], [7.41, 5.21, 1.95], [0.27, 0.61, 0.98], [8.4, 0.38, 9.46], [9.7, 4.35, 0.98], [1.3, 7.18, 4.51], [9.86, 1.05, 6.73], [8.05, 8.7, 7.77], [0.81, 0.49, 9.03], [0.13, 2.37, 2.83]], "O": [[5.21, 0.87, 3.58], [1.77, 8.27, 1.39], [9.87, 8.67, 9.92], [5.48, 6.71, 8.2], [2.49, 0.95, 2.66], [1.64, 0.13, 6.42], [3.69, 6.42, 1.56], [4.72, 8.84, 1.33], [0.85, 3.16, 5.09], [10.29, 4.74, 9.11], [6.64, 2.75, 4.93], [7.21, 6.84, 6.02], [3.94, 6.23, 4.03], [3.3, 8.32, 7.27], [3.38, 7.43, 9.86], [8.31, 3.19, 7.85], [8.03, 5.71, 8.23], [6.92, 0.95, 7.41], [8.89, 8.61, 5.1], [4.56, 3.34, 3.37], [6.37, 9.34, 5.77], [3.35, 8.87, 3.45], [1.93, 4.72, 3.37], [4.28, 3.59, 0.67], [6.63, 3.85, 10.17], [10.07, 4.7, 6.63], [5.99, 4.76, 6.67], [4.35, 2.15, 5.88], [6.94, 7.58, 0.45], [7.07, 10.08, 1.13]], "Si": [[6.07, 9.0, 0.47], [1.52, 1.26, 10.42], [6.71, 6.03, 7.34], [0.55, 3.81, 3.67], [0.8, 1.22, 7.37], [9.17, 5.35, 2.28], [9.19, 4.56, 7.96], [5.17, 2.26, 4.43], [9.63, 8.47, 8.29], [5.19, 3.0, 10.02], [0.42, 4.53, 10.53], [0.87, 0.74, 2.71], [7.64, 8.44, 6.12], [4.41, 0.37, 9.64], [2.51, 6.99, 0.55], [10.13, 2.41, 1.21], [7.42, 6.99, 1.99], [2.42, 5.89, 4.57]], "Sr": [[5.39, 5.83, 10.53], [4.0, 10.17, 5.57], [7.24, 10.01, 3.56], [6.2, 5.23, 4.25], [9.03, 2.72, 5.11]]}}, "density": {"method": "The volume that VASP's r²SCAN+rVV10 gave after the learned potential's quench.", "known_error": "It was 4% from the measured density (root mean square) in 45 oxide glasses and dense films.", "g_per_cm3": 3.14}, "thermal_conductivity": {"method": "Calculated by the harmonic theory of Allen and Feldman, in r²SCAN+rVV10 without spin, by our plane-wave PAW DFT code. That relaxed the cell's atoms again at its volume, to 0.003 eV/Å, and found its force constants by perturbation theory, at 500 eV and Γ. They were interpolated to 4×4×4 wavevectors, with the long-ranged forces of the Born charges. A mode's diffusivity sums its couplings to the others by the heat flux, and we gave that sum's delta function a Gaussian's standard deviation of 1.5 meV, which is four spacings of the lower half of the modes. The modes have Bose–Einstein statistics, and the structure is frozen at every temperature. Anharmonicity, the long free paths of sound waves, any electrons' heat and a film's interfaces are left out.", "known_error": "It usually reads low, and it failed its check on films. For about 55 bulk oxide glasses at room temperature, it gave a median 0.8 of the measured value, and 0.65 to 1.1 for eight in ten. About a quarter of those were measured as diffusivities, which we multiplied by our own heat capacities. For 19 oxide and nitride films the median was 0.8 too, but that range was 0.5 to 1.6, and it predicted the changes between one laboratory's films no better than assuming none. In–Zn and In–Ga–Zn oxides read 0.45 to 0.75, and no oxide of Hf or Zr could be checked. Other temperatures are nearly unchecked, and the cold values can be much lower still, as Si₃N₄'s was at 100 K.", "at_300_k_w_per_m_k": 1.0, "along_x_y_and_z_at_300_k_w_per_m_k": [1.04, 1.06, 0.902], "by_temperature_w_per_m_k": {"100 K": 0.424, "150 K": 0.645, "200 K": 0.805, "250 K": 0.919, "300 K": 1.0, "400 K": 1.11, "500 K": 1.17, "600 K": 1.21}}, "dielectric_response": {"method": "Perturbation theory in r²SCAN+rVV10 by our DFT code, on a shifted 2×2×2 mesh, with the ions' part from the harmonic modes at Γ. One soft mode can dominate that part in a cell.", "known_error": "These weren't themselves checked against measurements. In 356 oxide cells both constants were a median 2% above those of a method in VASP, whose static constant erred by about 25% against measured oxides. That one was 1.6 to 1.8 times too high for five of nine films with much La or Zr, and only 0.4 to 0.6 of the four highest measured constants, those of Nb₂O₅, SrTa₂O₆, LaLuO₃ and a bismuth borate.", "electronic_dielectric_constant": 3.29, "static_dielectric_constant": 8.33, "mean_born_charges_e": {"Al": 2.58, "Mg": 2.03, "N": -2.25, "O": -1.94, "Si": 2.98, "Sr": 2.51}}, "run_times": ["r²SCAN+rVV10 relaxation, perturbation theory with a field and Allen–Feldman sums in our DFT code (97 atoms): 392 s on 16 vCPUs (AMD EPYC)."]}